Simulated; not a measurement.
{"material": "Pnma NiGe(001) on Im-3m Na(110)", "family": "joints between two conductors", "design": {"substrate": "Na", "film": "NiGe", "fit": 1}, "method": "One abrupt interface between two stoichiometric slabs in vacuum, at 0 K, with the film strained to the substrate. Indices are on the axes of each space group's standard setting. Each crystal was relaxed beforehand in r²SCAN+rVV10 in VASP. The learned potential PET-MAD ranked its faces and endings, and with D3 chose the arrangement, and but for magnetic metals and some other magnets set the film's thinning and inner displacements and each slab's far face, which DFT holds as they are. r²SCAN+rVV10 in our DFT code (PAW, 480 eV, dipole correction) relaxed up to 6 Å on each side of the interface, and the same atoms of each slab alone, for up to three pairs of endings. The values are those of the pair with the highest work of separation less the cost of its two cuts, which is the potential's less what the bare slabs gain in DFT.", "check_against_measurements": {"summary": "The works were compared with published values for 30 pairs. The 6 pairs of solid elements, whose values rest on estimated surface energies, were 0.27 J/m² off (root mean square), but the 24 of a metal on a carbide, nitride or boride, mostly measured as liquid drops and then raised by 28% (the median by which the solid metals' calculated surface energies exceed their liquids' measured surface tensions), were 1.3 J/m² too high on average, and their differences hardly beat predicting none (1.15 against 1.26 J/m²). The work functions of 41 faces, nearly all of elements, were 0.31 eV off, and 0.11 eV too low on average. Works between other compounds, and the distance, are unchecked. About a fifth of the library was added after this comparison: most of its magnets, ordered alloys and semimetals, every crystal of over 24 atoms, and those with Pr, Nd or a noble gas.", "properties": {"work of separation": {"bar": "missed, with an error in a change of 1.18 J/m², against a bar of 0.45 and 1.44 for predicting no change", "least_change_taken_as_resolved": "1.45 J/m²"}, "contact potential": {"bar": "missed, with an error in a change of 0.41 eV, against a bar of 0.30 and 0.82 for predicting no change", "least_change_taken_as_resolved": "0.45 eV"}}}, "warnings": ["Nothing tests how far the two crystals would react in time, or whether this interface could be grown. Other faces, endings or oxygen contents can give very different values."], "substrate": {"formula": "Na", "space_group": "Im-3m", "lattice_lengths_A": [4.183, 4.183, 4.183], "face": "(110)", "cells_in_the_ending": 1, "outer_planes_before_relaxing": "Na, Na at 3.0 Å", "bare_work_function_eV": 2.92}, "film": {"formula": "NiGe", "space_group": "Pnma", "lattice_lengths_A": [5.315, 3.426, 5.777], "face": "(001)", "cells_in_the_ending": 1, "outer_planes_before_relaxing": "Ge, Ni at 0.6 Å, Ni at 1.3 Å, Ge at 1.9 Å", "on_the_relaxed_bare_face": "each element's outermost atom lies at a depth of 0.0 Å for Ge and 0.8 Å for Ni", "note": "The lattice lengths are the unstrained crystal's, and the bare levels the strained film's.", "bare_work_function_eV": 4.53}, "fit": "6 cells of NiGe(001) on 9 of Na(110), with [010] along [1-12], in 111.4 Å² and 132 atoms; the film is strained by +2.2% and −0.3% in the plane and −1.3% along its normal", "values": {"work_of_separation_J_per_m2": 1.37, "shortest_distance_across_A": 2.71, "contact_potential_eV": 1.62}, "standard_errors": {}, "definitions": {"work_of_separation_J_per_m2": "The energy to part the interface into two relaxed slabs, with the film still strained.", "shortest_distance_across_A": "The shortest distance between an atom of the substrate and one of the film.", "contact_potential_eV": "The film's work function less the substrate's, on the bare faces that join."}, "search": ["the learned potential PET-MAD, with D3's dispersion, relaxed 32 placings, and has a work of separation of 1.35 J/m² for this one", "NiGe ends, before relaxing and in one cell of its face, in Ge, Ni at 0.6 Å, Ni at 1.3 Å, Ge at 1.9 Å"], "other_endings": [], "bonding": "shortest distance across 2.71 Å (Ni–Na, the film's atom first); contacts within 1.17 times their covalent radii and 0.7 Å of both atoms' shortest: Ni–Na 11.7 per nm² at 2.71–3.39 Å, Ge–Na 15.3 per nm² at 2.87–3.31 Å", "structure": {"cell_A": [[0.0, 10.247, 0.0], [-10.869, 0.0, 0.0], [0.0, 0.0, 34.56]], "symbols": "Na Na Na Na Na Na Na Na Na Na Na Na Na Na Na Na Na Na Na Na Na Na Na Na Na Na Na Na Na Na Na Na Na Na Na Na Ge Ni Ni Ge Ge Ni Ni Ge Ge Ni Ni Ge Ge Ni Ni Ge Ge Ni Ni Ge Ge Ni Ni Ge Ge Ni Ni Ge Ge Ni Ni Ge Ge Ni Ni Ge Ge Ni Ni Ge Ge Ni Ni Ge Ge Ni Ni Ge Ge Ni Ni Ge Ge Ni Ni Ge Ge Ni Ni Ge Ge Ni Ni Ge Ge Ni Ni Ge Ge Ni Ni Ge Ge Ni Ni Ge Ge Ni Ni Ge Ge Ni Ni Ge Ge Ni Ni Ge Ge Ni Ni Ge Ge Ni Ni Ge", "substrate_atoms": 36, "positions_from_the_learned_potential_A": [[-6.04, 1.71, 6.76], [-7.24, 10.24, 9.72], [-6.14, 1.65, 12.7], [-7.6, 10.24, 15.83], [-7.24, 5.12, 6.76], [-8.45, 3.41, 9.72], [-7.29, 5.05, 12.62], [-8.58, 3.39, 16.01], [-8.45, 8.54, 6.76], [-9.66, 6.83, 9.72], [-8.49, 8.56, 12.63], [-9.15, 6.89, 15.93], [-2.41, 1.71, 6.76], [-3.62, 10.24, 9.72], [-2.49, 1.68, 12.63], [-3.46, 10.21, 15.97], [-3.62, 5.12, 6.76], [-4.83, 3.41, 9.72], [-3.61, 5.16, 12.6], [-5.0, 3.47, 15.45], [-4.83, 8.54, 6.76], [-6.04, 6.83, 9.72], [-4.79, 8.66, 12.55], [-5.95, 6.98, 15.15], [-9.66, 1.71, 6.76], [-10.87, 10.24, 9.72], [-9.68, 1.79, 12.62], [-0.07, 0.1, 15.34], [-10.87, 5.12, 6.76], [-1.21, 3.41, 9.72], [-10.84, 5.19, 12.77], [-1.44, 3.51, 15.49], [-1.21, 8.54, 6.76], [-2.41, 6.83, 9.72], [-1.3, 8.43, 12.78], [-2.8, 6.6, 16.07], [-8.4, 3.57, 27.8], [-9.92, 5.28, 27.27], [-7.29, 5.28, 26.68], [-5.68, 3.57, 26.19], [-8.98, 5.28, 25.07], [-7.35, 3.57, 24.54], [-4.66, 3.58, 23.87], [-6.3, 5.28, 23.26], [-8.4, 3.56, 22.24], [-10.01, 5.3, 21.68], [-7.38, 5.33, 20.99], [-5.8, 3.58, 20.47], [-8.98, 5.46, 19.21], [-7.5, 3.57, 18.86], [-4.94, 3.81, 18.27], [-6.59, 5.31, 17.44], [-2.97, 3.57, 27.8], [-4.48, 5.28, 27.27], [-1.86, 5.28, 26.68], [-0.24, 3.57, 26.19], [-3.55, 5.28, 25.07], [-1.91, 3.57, 24.54], [-10.09, 3.58, 23.87], [-0.87, 5.28, 23.26], [-2.96, 3.58, 22.29], [-4.61, 5.26, 21.66], [-1.87, 5.26, 21.05], [-0.21, 3.58, 20.5], [-3.51, 5.19, 19.42], [-1.75, 3.75, 18.78], [-10.09, 3.53, 18.38], [-0.43, 5.36, 17.54], [-8.4, 6.99, 27.8], [-9.92, 8.7, 27.27], [-7.29, 8.7, 26.68], [-5.68, 6.99, 26.19], [-8.98, 8.7, 25.07], [-7.35, 6.99, 24.54], [-4.66, 6.99, 23.87], [-6.3, 8.7, 23.26], [-8.4, 7.01, 22.28], [-10.04, 8.73, 21.67], [-7.28, 8.71, 21.05], [-5.71, 6.99, 20.43], [-8.93, 8.79, 19.44], [-7.32, 7.2, 18.76], [-4.81, 6.66, 18.24], [-5.83, 8.66, 17.54], [-2.97, 6.99, 27.8], [-4.48, 8.7, 27.27], [-1.86, 8.7, 26.68], [-0.24, 6.99, 26.19], [-3.55, 8.7, 25.07], [-1.91, 6.99, 24.54], [-10.09, 6.99, 23.87], [-0.87, 8.7, 23.26], [-2.96, 6.97, 22.28], [-4.58, 8.66, 21.66], [-1.96, 8.67, 20.99], [-0.29, 6.99, 20.51], [-3.55, 8.54, 19.2], [-1.9, 6.8, 18.84], [-10.27, 7.33, 18.35], [-1.14, 8.65, 17.47], [-8.4, 0.16, 27.8], [-9.92, 1.87, 27.27], [-7.29, 1.87, 26.68], [-5.68, 0.16, 26.19], [-8.98, 1.87, 25.07], [-7.35, 0.16, 24.54], [-4.66, 0.16, 23.87], [-6.3, 1.87, 23.26], [-8.39, 0.16, 22.29], [-10.03, 1.82, 21.65], [-7.37, 1.82, 20.97], [-5.65, 0.16, 20.53], [-8.94, 1.64, 19.18], [-7.19, 10.23, 18.82], [-4.67, 0.26, 18.42], [-6.24, 1.89, 17.69], [-2.97, 0.16, 27.8], [-4.48, 1.87, 27.27], [-1.86, 1.87, 26.68], [-0.24, 0.16, 26.19], [-3.55, 1.87, 25.07], [-1.91, 0.16, 24.54], [-10.09, 0.16, 23.87], [-0.87, 1.87, 23.26], [-2.97, 0.18, 22.24], [-4.6, 1.92, 21.66], [-1.92, 1.93, 20.97], [-0.36, 0.16, 20.45], [-3.49, 2.11, 19.19], [-2.06, 0.19, 18.85], [-10.34, 10.14, 18.25], [-0.74, 1.82, 17.72]], "relaxed_positions_A": [[-6.04, 1.71, 6.76], [-7.24, 10.24, 9.72], [-6.15, 1.63, 12.71], [-7.64, 10.25, 15.85], [-7.24, 5.12, 6.76], [-8.45, 3.41, 9.72], [-7.28, 5.05, 12.62], [-8.57, 3.34, 16.01], [-8.45, 8.54, 6.76], [-9.66, 6.83, 9.72], [-8.49, 8.57, 12.6], [-9.14, 6.83, 15.95], [-2.41, 1.71, 6.76], [-3.62, 10.24, 9.72], [-2.49, 1.68, 12.6], [-3.44, 10.27, 15.99], [-3.62, 5.12, 6.76], [-4.83, 3.41, 9.72], [-3.61, 5.18, 12.55], [-5.01, 3.53, 15.4], [-4.83, 8.54, 6.76], [-6.04, 6.83, 9.72], [-4.81, 8.67, 12.51], [-5.94, 7.01, 15.14], [-9.66, 1.71, 6.76], [-10.87, 10.24, 9.72], [-9.7, 1.81, 12.57], [-0.09, 0.08, 15.27], [-10.87, 5.12, 6.76], [-1.21, 3.41, 9.72], [-10.83, 5.19, 12.73], [-1.41, 3.53, 15.45], [-1.21, 8.54, 6.76], [-2.41, 6.83, 9.72], [-1.32, 8.43, 12.74], [-2.79, 6.62, 16.07], [-8.39, 3.57, 27.8], [-9.91, 5.28, 27.27], [-7.28, 5.28, 26.68], [-5.67, 3.57, 26.19], [-8.97, 5.28, 25.07], [-7.34, 3.57, 24.54], [-4.65, 3.57, 23.87], [-6.29, 5.28, 23.26], [-8.39, 3.55, 22.25], [-10.01, 5.28, 21.68], [-7.39, 5.29, 20.99], [-5.75, 3.57, 20.42], [-9.01, 5.42, 19.22], [-7.48, 3.54, 18.85], [-4.89, 3.85, 18.26], [-6.6, 5.28, 17.41], [-2.96, 3.57, 27.8], [-4.47, 5.28, 27.27], [-1.85, 5.28, 26.68], [-0.23, 3.57, 26.19], [-3.54, 5.28, 25.07], [-1.9, 3.57, 24.54], [-10.09, 3.57, 23.87], [-0.86, 5.28, 23.26], [-2.94, 3.57, 22.29], [-4.6, 5.26, 21.67], [-1.84, 5.25, 21.04], [-0.2, 3.55, 20.48], [-3.45, 5.22, 19.38], [-1.76, 3.63, 18.79], [-10.11, 3.53, 18.37], [-0.5, 5.36, 17.57], [-8.39, 6.98, 27.8], [-9.91, 8.69, 27.27], [-7.28, 8.69, 26.68], [-5.67, 6.98, 26.19], [-8.97, 8.69, 25.07], [-7.34, 6.98, 24.54], [-4.65, 6.99, 23.87], [-6.29, 8.69, 23.26], [-8.38, 7.0, 22.27], [-10.03, 8.72, 21.68], [-7.26, 8.71, 21.04], [-5.69, 6.96, 20.43], [-8.87, 8.79, 19.4], [-7.34, 7.09, 18.81], [-4.82, 6.64, 18.25], [-5.92, 8.64, 17.57], [-2.96, 6.98, 27.8], [-4.47, 8.69, 27.27], [-1.85, 8.69, 26.68], [-0.23, 6.98, 26.19], [-3.54, 8.69, 25.07], [-1.9, 6.98, 24.54], [-10.09, 6.99, 23.87], [-0.86, 8.69, 23.26], [-2.95, 6.97, 22.27], [-4.58, 8.66, 21.67], [-1.96, 8.68, 20.98], [-0.26, 7.0, 20.51], [-3.58, 8.55, 19.2], [-1.88, 6.89, 18.86], [-10.26, 7.34, 18.37], [-1.13, 8.66, 17.43], [-8.39, 0.15, 27.8], [-9.91, 1.86, 27.27], [-7.28, 1.86, 26.68], [-5.67, 0.15, 26.19], [-8.97, 1.86, 25.07], [-7.34, 0.15, 24.54], [-4.65, 0.16, 23.87], [-6.29, 1.86, 23.26], [-8.38, 0.16, 22.29], [-10.03, 1.81, 21.67], [-7.37, 1.83, 20.97], [-5.63, 0.18, 20.53], [-8.99, 1.67, 19.21], [-7.19, 10.36, 18.83], [-4.68, 0.22, 18.43], [-6.18, 1.91, 17.6], [-2.96, 0.15, 27.8], [-4.47, 1.86, 27.27], [-1.85, 1.86, 26.68], [-0.23, 0.15, 26.19], [-3.54, 1.86, 25.07], [-1.9, 0.15, 24.54], [-10.09, 0.16, 23.87], [-0.86, 1.86, 23.26], [-2.96, 0.17, 22.24], [-4.59, 1.92, 21.68], [-1.92, 1.9, 20.98], [-0.32, 0.15, 20.41], [-3.55, 2.08, 19.21], [-2.05, 0.19, 18.85], [-10.31, 10.12, 18.24], [-0.74, 1.79, 17.63]], "largest_force_eV_per_A": 0.03}, "run_times": ["structure search with the learned potential PET-MAD and D3 (132 atoms): 190 s on 16 vCPUs (AMD EPYC).", "r²SCAN+rVV10 relaxation of a slab in our DFT code, 3 runs (36 to 132 atoms): 17 to 493 s each on 16 vCPUs (AMD EPYC, Intel Xeon).", "r²SCAN+rVV10 single point of a slab in our DFT code, 3 runs (36 to 132 atoms): 22 to 496 s each on 16 vCPUs (AMD EPYC, Intel Xeon)."]}